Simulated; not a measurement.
{"formula": "Ga2TeSeS", "space_group": "Cc", "property": "refractive index and optical absorption", "method": {"name": "r²SCAN+rVV10 by independent particles, moved to HSE06's gap, without excitons, local fields, phonons or spin–orbit coupling", "program": "dft", "known_error": "In our tests on 54 crystals with direct gaps over 1.2 eV, it missed the refractive index measured below the gap by 3% on average, while Abbe numbers were about a quarter too high, and absorption near the edge was often only half the measured."}, "notes": ["If p, d or f levels of Te form a band edge, spin–orbit coupling mixes them, which can shrink the spread between polarisations.", "The onsets share the error of HSE06's gap. In our tests on 150 semiconductors to which it gave 1 to 4 eV, HSE06 missed the measured gap by 0.3 eV on average, and was up to about 1 eV too narrow in ionic ones.", "The remaining notes are on the crystal's structure and ground state.", "The gap in r²SCAN+rVV10 is typically 20 to 30% too narrow, by our tests."], "caution": "Some of these results are doubtful; see the notes after them.", "structure": {"cell": {"a": 12.01, "b": 6.633, "c": 7.419, "beta": 119.69}, "sites": [["Ga", "4a", 0, 0.0763, 0], ["Ga", "4a", 0.1477, 0.413, 0.4764], ["Te", "4a", 0.3552, 0.3641, 0.0977], ["Se", "4a", 0.1977, 0.0878, 0.6147], ["S", "4a", 0.031, 0.4132, 0.111]], "relaxed_in": "r²SCAN+rVV10", "starting_structure": "a calculated one from the Open Quantum Materials Database"}, "values": {"refractive_index_at_long_wavelengths": 2.72, "electronic_permittivity": 7.41, "refractive_index_at_589_nm": 3.06, "refractive_index_at_589_nm_by_polarisation": {"at 4° from a": 2.95, "along b": 3.09, "nearly perpendicular to the ab plane": 3.13}, "birefringence_at_long_wavelengths": 0.096, "birefringence_at_589_nm": 0.174, "abbe_number": null, "onset_of_direct_absorption_at_1_per_μm_eV": 2.11, "onset_above_band_gap_eV": 0.16, "onset_of_direct_absorption_at_10_per_μm_eV": 2.79, "direct_absorption_at_589_nm_per_μm": 0.97, "efficiency_of_an_ideal_solar_cell_0.5_μm_thick_by_direct_absorption_percent": 19.7}, "ground_state": {"method": "r²SCAN+rVV10", "program": "dft", "energy_above_hull_meV_per_atom": 52, "magnetic_order": "none"}, "notes_on_the_results": {"notes": ["Every transition is moved up by 0.50 eV, which makes the least direct gap 1.95 eV, as in HSE06. That is also its band gap.", "The transition across r²SCAN+rVV10's least direct gap, at Γ, is allowed: its Kane energy 2|p|²/m is 1.94 eV, as a mean over polarisations.", "Some polarisation reaches 1 per μm at 1.98 eV, and at 2.48 eV all of them do, a spread of 0.50 eV. The first polarisation lies at 7° from c and the last at 18° from a, 85° apart.", "Up to 9 eV, the mean ε₂, smoothed by 0.1 eV, has a peak of 11 at 5.3 eV.", "Light of 589 nm lies above the direct gap, so the index there is the real part of a complex one, which we haven't tested and which can change fast with the wavelength. The mean index rises by 0.2605 from 656 to 486 nm, for an Abbe number of 7.9, which doesn't count, since the crystal absorbs at or near those wavelengths.", "Sunlight (AM1.5G) offers 15.6 mA/cm² above the band gap of 1.95 eV, of which a film 500 nm thick on a mirror, with no reflection at its front, absorbs 12.9. With only the radiative loss of a perfect absorber with that gap, a film's efficiency would be 19.7%.", "Spin–orbit coupling, which is left out, narrows the least direct gap by 0.10 eV, and may move the onsets by as much."]}, "run_times": {"this_property": ["HSE06 single point with band energies (10 atoms, 60 k-points, bands at 4 k-points): 87 s on 16 vCPUs (Intel Xeon).", "r²SCAN+rVV10 single point with independent-particle optics (10 atoms, 72 k-points, 36-point k-mesh for the optics, 111 bands, k·p interpolation between the k-points): 36 s on 4 vCPUs (AMD EPYC).", "r²SCAN+rVV10 single point with independent-particle optics (10 atoms, 72 k-points, 1 k-point for the optics, 16 empty bands): 36 s on 4 vCPUs (AMD EPYC).", "Together these used 28 vCPU-minutes."]}}